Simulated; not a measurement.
{"material": "amorphous Mg₀.₆Zr₀.₄O₁.₄ on 4H-SiC", "family": "amorphous insulators on GaN and silicon carbide", "design": {"channel": "4H-SiC", "host": "Mg", "guest": "Zr", "share": 0.4, "nitrogen": 0}, "what": "one periodic stack of amorphous Mg₀.₆Zr₀.₄O₁.₄ and 4H-SiC(0001), with two interfaces", "formula": "Mg27Zr18C120H24O75Si120", "method": "Quenched from the melt with the learned potential PET-MAD, and partly relaxed in r²SCAN with the channel's inner planes held. The barriers use this stack's line-up, HSE06 edges for the channel, and dielectric-dependent PBE0 edges for the vibrating glass. The channel is two mirrored halves, whose backs are capped with hydrogen and face each other across a gap.", "check_against_measurements": {"summary": "Barriers for holes were compared with 18 photoemission values from three groups, mostly of simple oxides on GaN. A change of insulator within one group's values was 0.63 eV off, against 1.03 eV for predicting no change, but among the metal oxides alone it was hardly better than predicting no change. Barriers for electrons failed the same check (1.6 eV off, no better than no change), and oxynitrides, the interface's own dipole and the other properties are unchecked.", "properties": {"barrier for holes": {"bar": "missed, with an error in a change of 0.63 eV, where 0.5 was allowed and predicting no change gives 1.03", "least_change_taken_as_resolved": "0.65 eV"}}, "failed": {"barrier for electrons": "an error in a change of 1.63 eV, against a bar of 0.50 and 1.60 for predicting no change"}}, "known_limit": "Against 12 measured cases on GaN and SiC, ten of this method's conduction edges were within about 0.8 eV, as often high as low. MgO's was about 3 eV too low, and that of an oxide of Al and Ti 1.5 eV too high. So a change in the barrier for electrons between insulators was no better than predicting none.", "caveats": ["By our own rule, a cell is partly crystallised if its cations' strongest Bragg peak is over half a perfect crystal's. Glassy ones have 0.15 to 0.4 of it, and some lie between.", "The hybrid's gaps of these glasses can miss those of real films by about 2 eV either way. Silica's is 9.9 eV against a measured 8.9 (Afanas'ev and Stesmans, 2000), and MgO's barriers on GaN are 2.3 eV for holes and 0.1 for electrons, against a measured 1.2 and 2.8 (Supardan and colleagues, 2019)."], "why_null": "On GaN, this method put the conduction edge about 3 eV too low for MgO, and 1.5 eV too high for an oxide of Al and Ti, so it gives no barrier for electrons for insulators like those.", "quench_ps": 13.8, "partly_crystallised": false, "strongest_bragg_peak_of_the_cations": 0.265, "barriers_ev": {"electrons": null, "holes": 2.523}, "r2scan_gap_at_one_k_point_ev": 2.409, "largest_force_left_ev_angstrom": 0.102, "structure_from_learned_potential": {"lattice_angstrom": [[9.228, 5.328, 0.0], [-9.228, 5.328, 0.0], [0.0, 0.0, 45.302]], "sites_fractional": [["Si", 0.0047, 0.507, 0.6043], ["Si", 0.1706, 0.8405, 0.6031], ["Si", 0.0061, 0.0096, 0.6045], ["Si", 0.171, 0.3405, 0.605], ["Si", 0.3376, 0.6741, 0.6044], ["Si", 0.3361, 0.1733, 0.6063], ["Si", 0.5039, 0.5062, 0.6054], ["Si", 0.6681, 0.8378, 0.6051], ["Si", 0.5059, 0.0083, 0.6063], ["Si", 0.6688, 0.3369, 0.6057], ["Si", 0.8328, 0.6708, 0.6034], ["Si", 0.8373, 0.1757, 0.6057], ["C", 0.1702, 0.6723, 0.5905], ["C", 0.3381, 0.0075, 0.5917], ["C", 0.1714, 0.1743, 0.5909], ["C", 0.3374, 0.5061, 0.5915], ["C", 0.5031, 0.84, 0.5912], ["C", 0.503, 0.3386, 0.5919], ["C", 0.6676, 0.6712, 0.5906], ["C", 0.836, 0.0059, 0.5922], ["C", 0.6701, 0.1727, 0.5911], ["C", 0.8356, 0.5039, 0.5914], ["C", 0.0013, 0.8387, 0.5908], ["C", 0.0046, 0.34, 0.5911], ["Si", 0.1673, 0.6673, 0.549], ["Si", 0.3347, 0.0018, 0.5497], ["Si", 0.1676, 0.1681, 0.5494], ["Si", 0.334, 0.5008, 0.5495], ["Si", 0.5005, 0.8347, 0.5495], ["Si", 0.5003, 0.3339, 0.5498], ["Si", 0.6663, 0.6672, 0.5491], ["Si", 0.8335, 0.001, 0.5498], ["Si", 0.667, 0.1675, 0.5496], ["Si", 0.8333, 0.5, 0.5493], ["Si", 1.0, 0.8343, 0.5491], ["Si", 0.0006, 0.3342, 0.5494], ["C", 0.1667, 0.5, 0.5356], ["C", 0.3333, 0.8333, 0.5356], ["C", 0.1667, 1.0, 0.5356], ["C", 0.3333, 0.3333, 0.5356], ["C", 0.5, 0.6667, 0.5356], ["C", 0.5, 0.1667, 0.5356], ["C", 0.6667, 0.5, 0.5356], ["C", 0.8333, 0.8333, 0.5356], ["C", 0.6667, 1.0, 0.5356], ["C", 0.8333, 0.3333, 0.5356], ["C", 0.0, 0.6667, 0.5356], ["C", 0.0, 0.1667, 0.5356], ["Si", 0.1667, 0.5, 0.4938], ["Si", 0.3333, 0.8333, 0.4938], ["Si", 0.1667, 1.0, 0.4938], ["Si", 0.3333, 0.3333, 0.4938], ["Si", 0.5, 0.6667, 0.4938], ["Si", 0.5, 0.1667, 0.4938], ["Si", 0.6667, 0.5, 0.4938], ["Si", 0.8333, 0.8333, 0.4938], ["Si", 0.6667, 1.0, 0.4938], ["Si", 0.8333, 0.3333, 0.4938], ["Si", 0.0, 0.6667, 0.4938], ["Si", 0.0, 0.1667, 0.4938], ["C", 0.1667, 0.6667, 0.4798], ["C", 0.3333, 0.0, 0.4798], ["C", 0.1667, 0.1667, 0.4798], ["C", 0.3333, 0.5, 0.4798], ["C", 0.5, 0.8333, 0.4798], ["C", 0.5, 0.3333, 0.4798], ["C", 0.6667, 0.6667, 0.4798], ["C", 0.8333, 0.0, 0.4798], ["C", 0.6667, 0.1667, 0.4798], ["C", 0.8333, 0.5, 0.4798], ["C", 0.0, 0.8333, 0.4798], ["C", 0.0, 0.3333, 0.4798], ["Si", 0.1667, 0.6667, 0.4382], ["Si", 0.3333, 0.0, 0.4382], ["Si", 0.1667, 0.1667, 0.4382], ["Si", 0.3333, 0.5, 0.4382], ["Si", 0.5, 0.8333, 0.4382], ["Si", 0.5, 0.3333, 0.4382], ["Si", 0.6667, 0.6667, 0.4382], ["Si", 0.8333, 0.0, 0.4382], ["Si", 0.6667, 0.1667, 0.4382], ["Si", 0.8333, 0.5, 0.4382], ["Si", 0.0, 0.8333, 0.4382], ["Si", 0.0, 0.3333, 0.4382], ["C", 1.0, 0.5, 0.4244], ["C", 0.1667, 0.8333, 0.4244], ["C", 0.0, 0.0, 0.4244], ["C", 0.1667, 0.3333, 0.4244], ["C", 0.3333, 0.6667, 0.4244], ["C", 0.3333, 0.1667, 0.4244], ["C", 0.5, 0.5, 0.4244], ["C", 0.6667, 0.8333, 0.4244], ["C", 0.5, 1.0, 0.4244], ["C", 0.6667, 0.3333, 0.4244], ["C", 0.8333, 0.6667, 0.4244], ["C", 0.8333, 0.1667, 0.4244], ["Si", 1.0, 0.5, 0.3826], ["Si", 0.1667, 0.8333, 0.3826], ["Si", 0.0, 0.0, 0.3826], ["Si", 0.1667, 0.3333, 0.3826], ["Si", 0.3333, 0.6667, 0.3826], ["Si", 0.3333, 0.1667, 0.3826], ["Si", 0.5, 0.5, 0.3826], ["Si", 0.6667, 0.8333, 0.3826], ["Si", 0.5, 1.0, 0.3826], ["Si", 0.6667, 0.3333, 0.3826], ["Si", 0.8333, 0.6667, 0.3826], ["Si", 0.8333, 0.1667, 0.3826], ["C", 0.1667, 0.6667, 0.3687], ["C", 0.3333, 0.0, 0.3687], ["C", 0.1667, 0.1667, 0.3687], ["C", 0.3333, 0.5, 0.3687], ["C", 0.5, 0.8333, 0.3687], ["C", 0.5, 0.3333, 0.3687], ["C", 0.6667, 0.6667, 0.3687], ["C", 0.8333, 0.0, 0.3687], ["C", 0.6667, 0.1667, 0.3687], ["C", 0.8333, 0.5, 0.3687], ["C", 0.0, 0.8333, 0.3687], ["C", 0.0, 0.3333, 0.3687], ["H", 0.1667, 0.6667, 0.3451], ["H", 0.3333, 0.0, 0.3451], ["H", 0.1667, 0.1667, 0.3451], ["H", 0.3333, 0.5, 0.3451], ["H", 0.5, 0.8333, 0.3451], ["H", 0.5, 0.3333, 0.3451], ["H", 0.6667, 0.6667, 0.3451], ["H", 0.8333, 0.0, 0.3451], ["H", 0.6667, 0.1667, 0.3451], ["H", 0.8333, 0.5, 0.3451], ["H", 0.0, 0.8333, 0.3451], ["H", 0.0, 0.3333, 0.3451], ["Si", 0.9995, 0.4962, 0.9999], ["Si", 0.1609, 0.8292, 0.0016], ["Si", 0.9959, 0.9912, 0.0013], ["Si", 0.162, 0.3239, 0.9986], ["Si", 0.328, 0.6607, 0.9998], ["Si", 0.3356, 0.1631, 0.9985], ["Si", 0.4985, 0.496, 0.9985], ["Si", 0.6615, 0.8273, 0.999], ["Si", 0.4959, 0.9954, 0.0], ["Si", 0.6707, 0.3309, 0.0008], ["Si", 0.8321, 0.6596, 0.9992], ["Si", 0.8345, 0.1606, 0.9987], ["C", 0.1637, 0.6631, 0.0139], ["C", 0.3308, 0.9967, 0.0139], ["C", 0.1662, 0.1611, 0.0128], ["C", 0.3298, 0.4928, 0.0128], ["C", 0.4962, 0.8285, 0.0137], ["C", 0.5008, 0.3306, 0.013], ["C", 0.6654, 0.6623, 0.0126], ["C", 0.83, 0.9943, 0.0136], ["C", 0.6674, 0.1617, 0.0131], ["C", 0.8346, 0.4971, 0.0143], ["C", 0.9944, 0.8263, 0.0149], ["C", 0.9986, 0.3283, 0.0131], ["Si", 0.1663, 0.666, 0.0556], ["Si", 0.3331, 0.9998, 0.0556], ["Si", 0.1671, 0.1662, 0.0551], ["Si", 0.3326, 0.4984, 0.055], ["Si", 0.4993, 0.8325, 0.0553], ["Si", 0.4999, 0.3331, 0.0551], ["Si", 0.6664, 0.666, 0.0549], ["Si", 0.8323, 0.999, 0.0554], ["Si", 0.6672, 0.1657, 0.0552], ["Si", 0.8337, 0.4999, 0.0557], ["Si", 0.9985, 0.8319, 0.0561], ["Si", 0.9997, 0.3324, 0.0552], ["C", 0.1667, 0.5, 0.0694], ["C", 0.3333, 0.8333, 0.0694], ["C", 0.1667, 1.0, 0.0694], ["C", 0.3333, 0.3333, 0.0694], ["C", 0.5, 0.6667, 0.0694], ["C", 0.5, 0.1667, 0.0694], ["C", 0.6667, 0.5, 0.0694], ["C", 0.8333, 0.8333, 0.0694], ["C", 0.6667, 1.0, 0.0694], ["C", 0.8333, 0.3333, 0.0694], ["C", 0.0, 0.6667, 0.0694], ["C", 0.0, 0.1667, 0.0694], ["Si", 0.1667, 0.5, 0.1112], ["Si", 0.3333, 0.8333, 0.1112], ["Si", 0.1667, 1.0, 0.1112], ["Si", 0.3333, 0.3333, 0.1112], ["Si", 0.5, 0.6667, 0.1112], ["Si", 0.5, 0.1667, 0.1112], ["Si", 0.6667, 0.5, 0.1112], ["Si", 0.8333, 0.8333, 0.1112], ["Si", 0.6667, 1.0, 0.1112], ["Si", 0.8333, 0.3333, 0.1112], ["Si", 0.0, 0.6667, 0.1112], ["Si", 0.0, 0.1667, 0.1112], ["C", 0.1667, 0.6667, 0.1251], ["C", 0.3333, 0.0, 0.1251], ["C", 0.1667, 0.1667, 0.1251], ["C", 0.3333, 0.5, 0.1251], ["C", 0.5, 0.8333, 0.1251], ["C", 0.5, 0.3333, 0.1251], ["C", 0.6667, 0.6667, 0.1251], ["C", 0.8333, 0.0, 0.1251], ["C", 0.6667, 0.1667, 0.1251], ["C", 0.8333, 0.5, 0.1251], ["C", 0.0, 0.8333, 0.1251], ["C", 0.0, 0.3333, 0.1251], ["Si", 0.1667, 0.6667, 0.1667], ["Si", 0.3333, 0.0, 0.1667], ["Si", 0.1667, 0.1667, 0.1667], ["Si", 0.3333, 0.5, 0.1667], ["Si", 0.5, 0.8333, 0.1667], ["Si", 0.5, 0.3333, 0.1667], ["Si", 0.6667, 0.6667, 0.1667], ["Si", 0.8333, 0.0, 0.1667], ["Si", 0.6667, 0.1667, 0.1667], ["Si", 0.8333, 0.5, 0.1667], ["Si", 0.0, 0.8333, 0.1667], ["Si", 0.0, 0.3333, 0.1667], ["C", 1.0, 0.5, 0.1805], ["C", 0.1667, 0.8333, 0.1805], ["C", 0.0, 0.0, 0.1805], ["C", 0.1667, 0.3333, 0.1805], ["C", 0.3333, 0.6667, 0.1805], ["C", 0.3333, 0.1667, 0.1805], ["C", 0.5, 0.5, 0.1805], ["C", 0.6667, 0.8333, 0.1805], ["C", 0.5, 1.0, 0.1805], ["C", 0.6667, 0.3333, 0.1805], ["C", 0.8333, 0.6667, 0.1805], ["C", 0.8333, 0.1667, 0.1805], ["Si", 1.0, 0.5, 0.2223], ["Si", 0.1667, 0.8333, 0.2223], ["Si", 0.0, 0.0, 0.2223], ["Si", 0.1667, 0.3333, 0.2223], ["Si", 0.3333, 0.6667, 0.2223], ["Si", 0.3333, 0.1667, 0.2223], ["Si", 0.5, 0.5, 0.2223], ["Si", 0.6667, 0.8333, 0.2223], ["Si", 0.5, 1.0, 0.2223], ["Si", 0.6667, 0.3333, 0.2223], ["Si", 0.8333, 0.6667, 0.2223], ["Si", 0.8333, 0.1667, 0.2223], ["C", 0.1667, 0.6667, 0.2362], ["C", 0.3333, 0.0, 0.2362], ["C", 0.1667, 0.1667, 0.2362], ["C", 0.3333, 0.5, 0.2362], ["C", 0.5, 0.8333, 0.2362], ["C", 0.5, 0.3333, 0.2362], ["C", 0.6667, 0.6667, 0.2362], ["C", 0.8333, 0.0, 0.2362], ["C", 0.6667, 0.1667, 0.2362], ["C", 0.8333, 0.5, 0.2362], ["C", 0.0, 0.8333, 0.2362], ["C", 0.0, 0.3333, 0.2362], ["H", 0.1667, 0.6667, 0.2599], ["H", 0.3333, 0.0, 0.2599], ["H", 0.1667, 0.1667, 0.2599], ["H", 0.3333, 0.5, 0.2599], ["H", 0.5, 0.8333, 0.2599], ["H", 0.5, 0.3333, 0.2599], ["H", 0.6667, 0.6667, 0.2599], ["H", 0.8333, 0.0, 0.2599], ["H", 0.6667, 0.1667, 0.2599], ["H", 0.8333, 0.5, 0.2599], ["H", 0.0, 0.8333, 0.2599], ["H", 0.0, 0.3333, 0.2599], ["O", 0.3913, 0.0727, 0.8771], ["Mg", 0.7387, 0.6745, 0.7655], ["O", 0.9734, 0.1695, 0.7457], ["Mg", 0.167, 0.4811, 0.94], ["O", 0.1133, 0.8587, 0.7526], ["O", 0.4939, 0.6828, 0.6923], ["O", 0.3391, 0.1307, 0.7578], ["O", 0.7719, 0.8688, 0.7416], ["O", 0.0128, 0.7035, 0.6861], ["O", 0.4992, 0.4961, 0.9619], ["O", 0.6576, 0.8253, 0.6413], ["O", 0.0916, 0.9102, 0.8515], ["O", 0.7862, 0.9364, 0.8461], ["O", 0.661, 0.028, 0.6965], ["Mg", 0.571, 0.7402, 0.8312], ["O", 0.9947, 0.4184, 0.9067], ["O", 0.5525, 0.8904, 0.9088], ["Mg", 0.3403, 0.5086, 0.667], ["O", 0.5077, 0.5123, 0.6422], ["Mg", 0.4149, 0.4844, 0.7784], ["O", 0.9306, 0.7367, 0.8034], ["O", 0.0242, 0.2209, 0.6912], ["O", 0.5262, 0.8903, 0.8475], ["O", 0.5761, 0.6676, 0.8714], ["O", 0.685, 0.3415, 0.9647], ["Zr", 0.6288, 0.8774, 0.766], ["Mg", 0.6838, 0.0648, 0.8316], ["O", 0.1194, 0.0355, 0.7081], ["O", 0.0267, 0.0484, 0.7912], ["Zr", 0.1404, 0.1026, 0.7522], ["O", 0.8455, 0.1969, 0.6411], ["O", 0.0683, 0.1326, 0.8491], ["Mg", 0.527, 0.869, 0.6674], ["Zr", 0.3906, 0.886, 0.8804], ["O", 0.7064, 0.067, 0.7885], ["O", 0.3473, 0.8382, 0.6944], ["Zr", 0.6708, 0.688, 0.6736], ["O", 0.1384, 0.0207, 0.917], ["O", 0.3346, 0.5553, 0.9096], ["Mg", 0.5083, 0.3374, 0.6676], ["O", 0.6447, 0.8244, 0.9629], ["O", 0.6704, 0.3398, 0.6424], ["O", 0.5224, 0.0174, 0.642], ["O", 0.9882, 0.9787, 0.965], ["Zr", 0.3435, 0.6874, 0.7267], ["O", 0.3908, 0.3151, 0.8688], ["Zr", 0.0333, 0.6539, 0.7707], ["Mg", 0.317, 0.9761, 0.9438], ["Mg", 0.0983, 0.7549, 0.8307], ["O", 0.8678, 0.6333, 0.741], ["O", 0.1642, 0.8377, 0.6392], ["Mg", 0.2279, 0.602, 0.8232], ["O", 0.5459, 0.2396, 0.7089], ["O", 0.3477, 0.3415, 0.6907], ["O", 0.5826, 0.4661, 0.7559], ["O", 0.1401, 0.304, 0.9616], ["O", 0.0281, 0.0195, 0.6405], ["O", 0.6474, 0.3568, 0.9093], ["Mg", 0.4781, 0.6561, 0.9422], ["Zr", 0.0035, 0.1235, 0.9334], ["Zr", 0.7114, 0.8749, 0.8876], ["O", 0.1478, 0.8372, 0.9657], ["Zr", 0.9415, 0.9145, 0.8242], ["Mg", 0.0004, 0.3516, 0.6658], ["O", 0.1443, 0.2518, 0.8998], ["Zr", 0.1659, 0.1739, 0.6731], ["Zr", 0.7364, 0.4194, 0.7266], ["O", 0.1672, 0.4498, 0.8564], ["O", 0.0102, 0.5168, 0.6412], ["O", 0.3357, 0.6777, 0.6409], ["O", 0.4639, 0.6637, 0.7569], ["O", 0.8439, 0.3747, 0.6942], ["Mg", 0.5543, 0.2739, 0.8718], ["Mg", 0.3103, 0.9414, 0.77], ["O", 0.2393, 0.8177, 0.9128], ["Zr", 0.8242, 0.3597, 0.8099], ["Mg", 0.6508, 0.9971, 0.9449], ["Mg", 0.5188, 0.337, 0.9445], ["O", 0.3166, 0.6459, 0.9642], ["O", 0.6936, 0.7806, 0.797], ["Mg", 0.9191, 0.1523, 0.7859], ["O", 0.3922, 0.5595, 0.8204], ["O", 0.854, 0.8473, 0.6882], ["Mg", 0.6925, 0.1834, 0.6673], ["O", 0.8343, 0.4003, 0.7667], ["O", 0.0066, 0.541, 0.8161], ["Zr", 0.3663, 0.49, 0.871], ["O", 0.6639, 0.2566, 0.8385], ["O", 0.6824, 0.5165, 0.6903], ["O", 0.8392, 0.1455, 0.9617], ["O", 0.2593, 0.3321, 0.7514], ["Mg", 0.0992, 0.3608, 0.728], ["O", 0.8525, 0.1071, 0.9003], ["O", 0.0005, 0.491, 0.9634], ["Zr", 0.9938, 0.8099, 0.9336], ["Mg", 0.423, 0.3123, 0.7315], ["Zr", 0.0033, 0.261, 0.8695], ["Mg", 0.993, 0.8398, 0.6584], ["Mg", 0.1102, 0.6265, 0.8927], ["O", 0.448, 0.8974, 0.7481], ["Mg", 0.8403, 0.5156, 0.6645], ["O", 0.9383, 0.637, 0.9076], ["O", 0.8534, 0.8675, 0.9141], ["O", 0.8262, 0.6706, 0.64], ["Zr", 0.8417, 0.4491, 0.9305], ["Zr", 0.207, 0.1061, 0.8764], ["O", 0.3362, 0.1852, 0.6425], ["Mg", 0.85, 0.0368, 0.71], ["O", 0.3526, 0.1645, 0.9622], ["O", 0.2236, 0.772, 0.7965], ["O", 0.9053, 0.2386, 0.8254], ["O", 0.4915, 0.9989, 0.9638], ["Mg", 0.4951, 0.0341, 0.7147], ["O", 0.8455, 0.6536, 0.9626], ["O", 0.1742, 0.3474, 0.6417], ["O", 0.1928, 0.5318, 0.6925], ["Mg", 0.98, 0.8136, 0.7179], ["O", 0.2238, 0.7223, 0.8576], ["O", 0.1479, 0.5703, 0.7478], ["Zr", 0.1799, 0.6985, 0.669]]}, "structure_after_r2scan": {"lattice_angstrom": [[9.228, 5.328, 0.0], [-9.228, 5.328, 0.0], [0.0, 0.0, 45.302]], "sites_fractional": [["Si", 0.0035, 0.5056, 0.6044], ["Si", 0.1698, 0.8393, 0.6035], ["Si", 0.0054, 0.0082, 0.6047], ["Si", 0.1698, 0.3389, 0.6051], ["Si", 0.3367, 0.673, 0.6046], ["Si", 0.3351, 0.1719, 0.6064], ["Si", 0.5029, 0.5049, 0.6055], ["Si", 0.6673, 0.8364, 0.6053], ["Si", 0.5052, 0.0067, 0.6062], ["Si", 0.6676, 0.3353, 0.6057], ["Si", 0.8319, 0.6696, 0.6036], ["Si", 0.8365, 0.1741, 0.6058], ["C", 0.1693, 0.6713, 0.5907], ["C", 0.3372, 0.0061, 0.5919], ["C", 0.1703, 0.173, 0.5911], ["C", 0.3364, 0.505, 0.5916], ["C", 0.5024, 0.8386, 0.5913], ["C", 0.5021, 0.3374, 0.592], ["C", 0.667, 0.6702, 0.5907], ["C", 0.8354, 0.0046, 0.5924], ["C", 0.6693, 0.1714, 0.5912], ["C", 0.8347, 0.5029, 0.5915], ["C", 0.0008, 0.8376, 0.591], ["C", 0.0037, 0.3388, 0.5912], ["Si", 0.1672, 0.6672, 0.5491], ["Si", 0.3345, 0.0015, 0.5498], ["Si", 0.1675, 0.1679, 0.5495], ["Si", 0.3339, 0.5007, 0.5496], ["Si", 0.5004, 0.8344, 0.5496], ["Si", 0.5002, 0.3337, 0.5499], ["Si", 0.6662, 0.667, 0.5492], ["Si", 0.8334, 0.0007, 0.5499], ["Si", 0.6669, 0.1673, 0.5497], ["Si", 0.8332, 0.4998, 0.5495], ["Si", 0.9998, 0.8341, 0.5492], ["Si", 0.0006, 0.3341, 0.5495], ["C", 0.1667, 0.5, 0.5356], ["C", 0.3333, 0.8333, 0.5356], ["C", 0.1667, 1.0, 0.5356], ["C", 0.3333, 0.3333, 0.5356], ["C", 0.5, 0.6667, 0.5356], ["C", 0.5, 0.1667, 0.5356], ["C", 0.6667, 0.5, 0.5356], ["C", 0.8333, 0.8333, 0.5356], ["C", 0.6667, 1.0, 0.5356], ["C", 0.8333, 0.3333, 0.5356], ["C", 0.0, 0.6667, 0.5356], ["C", 0.0, 0.1667, 0.5356], ["Si", 0.1667, 0.5, 0.4938], ["Si", 0.3333, 0.8333, 0.4938], ["Si", 0.1667, 1.0, 0.4938], ["Si", 0.3333, 0.3333, 0.4938], ["Si", 0.5, 0.6667, 0.4938], ["Si", 0.5, 0.1667, 0.4938], ["Si", 0.6667, 0.5, 0.4938], ["Si", 0.8333, 0.8333, 0.4938], ["Si", 0.6667, 1.0, 0.4938], ["Si", 0.8333, 0.3333, 0.4938], ["Si", 0.0, 0.6667, 0.4938], ["Si", 0.0, 0.1667, 0.4938], ["C", 0.1667, 0.6667, 0.4798], ["C", 0.3333, 0.0, 0.4798], ["C", 0.1667, 0.1667, 0.4798], ["C", 0.3333, 0.5, 0.4798], ["C", 0.5, 0.8333, 0.4798], ["C", 0.5, 0.3333, 0.4798], ["C", 0.6667, 0.6667, 0.4798], ["C", 0.8333, 0.0, 0.4798], ["C", 0.6667, 0.1667, 0.4798], ["C", 0.8333, 0.5, 0.4798], ["C", 0.0, 0.8333, 0.4798], ["C", 0.0, 0.3333, 0.4798], ["Si", 0.1667, 0.6667, 0.4382], ["Si", 0.3333, 0.0, 0.4382], ["Si", 0.1667, 0.1667, 0.4382], ["Si", 0.3333, 0.5, 0.4382], ["Si", 0.5, 0.8333, 0.4382], ["Si", 0.5, 0.3333, 0.4382], ["Si", 0.6667, 0.6667, 0.4382], ["Si", 0.8333, 0.0, 0.4382], ["Si", 0.6667, 0.1667, 0.4382], ["Si", 0.8333, 0.5, 0.4382], ["Si", 0.0, 0.8333, 0.4382], ["Si", 0.0, 0.3333, 0.4382], ["C", 1.0, 0.5, 0.4244], ["C", 0.1667, 0.8333, 0.4244], ["C", 0.0, 0.0, 0.4244], ["C", 0.1667, 0.3333, 0.4244], ["C", 0.3333, 0.6667, 0.4244], ["C", 0.3333, 0.1667, 0.4244], ["C", 0.5, 0.5, 0.4244], ["C", 0.6667, 0.8333, 0.4244], ["C", 0.5, 1.0, 0.4244], ["C", 0.6667, 0.3333, 0.4244], ["C", 0.8333, 0.6667, 0.4244], ["C", 0.8333, 0.1667, 0.4244], ["Si", 1.0, 0.5, 0.3826], ["Si", 0.1667, 0.8333, 0.3826], ["Si", 0.0, 0.0, 0.3826], ["Si", 0.1667, 0.3333, 0.3826], ["Si", 0.3333, 0.6667, 0.3826], ["Si", 0.3333, 0.1667, 0.3826], ["Si", 0.5, 0.5, 0.3826], ["Si", 0.6667, 0.8333, 0.3826], ["Si", 0.5, 1.0, 0.3826], ["Si", 0.6667, 0.3333, 0.3826], ["Si", 0.8333, 0.6667, 0.3826], ["Si", 0.8333, 0.1667, 0.3826], ["C", 0.1667, 0.6667, 0.3687], ["C", 0.3333, 0.0, 0.3687], ["C", 0.1667, 0.1667, 0.3687], ["C", 0.3333, 0.5, 0.3687], ["C", 0.5, 0.8333, 0.3687], ["C", 0.5, 0.3333, 0.3687], ["C", 0.6667, 0.6667, 0.3687], ["C", 0.8333, 0.0, 0.3687], ["C", 0.6667, 0.1667, 0.3687], ["C", 0.8333, 0.5, 0.3687], ["C", 0.0, 0.8333, 0.3687], ["C", 0.0, 0.3333, 0.3687], ["H", 0.1667, 0.6667, 0.3451], ["H", 0.3333, 0.0, 0.3451], ["H", 0.1667, 0.1667, 0.3451], ["H", 0.3333, 0.5, 0.3451], ["H", 0.5, 0.8333, 0.3451], ["H", 0.5, 0.3333, 0.3451], ["H", 0.6667, 0.6667, 0.3451], ["H", 0.8333, 0.0, 0.3451], ["H", 0.6667, 0.1667, 0.3451], ["H", 0.8333, 0.5, 0.3451], ["H", 0.0, 0.8333, 0.3451], ["H", 0.0, 0.3333, 0.3451], ["Si", 0.9979, 0.4955, 1.0], ["Si", 0.1609, 0.8294, 0.0016], ["Si", 0.9951, 0.9907, 0.0014], ["Si", 0.1609, 0.3235, 0.9991], ["Si", 0.3269, 0.6604, 0.9999], ["Si", 0.3345, 0.163, 0.9988], ["Si", 0.4975, 0.4965, 0.9984], ["Si", 0.6608, 0.8271, 0.9989], ["Si", 0.4946, 0.9952, 0.9998], ["Si", 0.6691, 0.3307, 0.0009], ["Si", 0.8318, 0.6599, 0.9995], ["Si", 0.8331, 0.1602, 0.9991], ["C", 0.1628, 0.6629, 0.0139], ["C", 0.3303, 0.9966, 0.014], ["C", 0.1652, 0.1606, 0.0129], ["C", 0.3291, 0.4927, 0.0129], ["C", 0.4954, 0.8285, 0.0136], ["C", 0.4998, 0.331, 0.0131], ["C", 0.6648, 0.6624, 0.0125], ["C", 0.8294, 0.994, 0.0137], ["C", 0.666, 0.1615, 0.0131], ["C", 0.8334, 0.4966, 0.0144], ["C", 0.9945, 0.8265, 0.0149], ["C", 0.9977, 0.3282, 0.0133], ["Si", 0.166, 0.666, 0.0556], ["Si", 0.333, 0.9996, 0.0555], ["Si", 0.1669, 0.166, 0.0552], ["Si", 0.3325, 0.4983, 0.055], ["Si", 0.4991, 0.8325, 0.0552], ["Si", 0.4998, 0.3332, 0.0551], ["Si", 0.6664, 0.666, 0.0549], ["Si", 0.8321, 0.9988, 0.0554], ["Si", 0.6669, 0.1655, 0.0552], ["Si", 0.8336, 0.4999, 0.0557], ["Si", 0.9985, 0.8318, 0.056], ["Si", 0.9995, 0.3323, 0.0553], ["C", 0.1667, 0.5, 0.0694], ["C", 0.3333, 0.8333, 0.0694], ["C", 0.1667, 1.0, 0.0694], ["C", 0.3333, 0.3333, 0.0694], ["C", 0.5, 0.6667, 0.0694], ["C", 0.5, 0.1667, 0.0694], ["C", 0.6667, 0.5, 0.0694], ["C", 0.8333, 0.8333, 0.0694], ["C", 0.6667, 1.0, 0.0694], ["C", 0.8333, 0.3333, 0.0694], ["C", 0.0, 0.6667, 0.0694], ["C", 0.0, 0.1667, 0.0694], ["Si", 0.1667, 0.5, 0.1112], ["Si", 0.3333, 0.8333, 0.1112], ["Si", 0.1667, 1.0, 0.1112], ["Si", 0.3333, 0.3333, 0.1112], ["Si", 0.5, 0.6667, 0.1112], ["Si", 0.5, 0.1667, 0.1112], ["Si", 0.6667, 0.5, 0.1112], ["Si", 0.8333, 0.8333, 0.1112], ["Si", 0.6667, 1.0, 0.1112], ["Si", 0.8333, 0.3333, 0.1112], ["Si", 0.0, 0.6667, 0.1112], ["Si", 0.0, 0.1667, 0.1112], ["C", 0.1667, 0.6667, 0.1251], ["C", 0.3333, 0.0, 0.1251], ["C", 0.1667, 0.1667, 0.1251], ["C", 0.3333, 0.5, 0.1251], ["C", 0.5, 0.8333, 0.1251], ["C", 0.5, 0.3333, 0.1251], ["C", 0.6667, 0.6667, 0.1251], ["C", 0.8333, 0.0, 0.1251], ["C", 0.6667, 0.1667, 0.1251], ["C", 0.8333, 0.5, 0.1251], ["C", 0.0, 0.8333, 0.1251], ["C", 0.0, 0.3333, 0.1251], ["Si", 0.1667, 0.6667, 0.1667], ["Si", 0.3333, 0.0, 0.1667], ["Si", 0.1667, 0.1667, 0.1667], ["Si", 0.3333, 0.5, 0.1667], ["Si", 0.5, 0.8333, 0.1667], ["Si", 0.5, 0.3333, 0.1667], ["Si", 0.6667, 0.6667, 0.1667], ["Si", 0.8333, 0.0, 0.1667], ["Si", 0.6667, 0.1667, 0.1667], ["Si", 0.8333, 0.5, 0.1667], ["Si", 0.0, 0.8333, 0.1667], ["Si", 0.0, 0.3333, 0.1667], ["C", 1.0, 0.5, 0.1805], ["C", 0.1667, 0.8333, 0.1805], ["C", 0.0, 0.0, 0.1805], ["C", 0.1667, 0.3333, 0.1805], ["C", 0.3333, 0.6667, 0.1805], ["C", 0.3333, 0.1667, 0.1805], ["C", 0.5, 0.5, 0.1805], ["C", 0.6667, 0.8333, 0.1805], ["C", 0.5, 1.0, 0.1805], ["C", 0.6667, 0.3333, 0.1805], ["C", 0.8333, 0.6667, 0.1805], ["C", 0.8333, 0.1667, 0.1805], ["Si", 1.0, 0.5, 0.2223], ["Si", 0.1667, 0.8333, 0.2223], ["Si", 0.0, 0.0, 0.2223], ["Si", 0.1667, 0.3333, 0.2223], ["Si", 0.3333, 0.6667, 0.2223], ["Si", 0.3333, 0.1667, 0.2223], ["Si", 0.5, 0.5, 0.2223], ["Si", 0.6667, 0.8333, 0.2223], ["Si", 0.5, 1.0, 0.2223], ["Si", 0.6667, 0.3333, 0.2223], ["Si", 0.8333, 0.6667, 0.2223], ["Si", 0.8333, 0.1667, 0.2223], ["C", 0.1667, 0.6667, 0.2362], ["C", 0.3333, 0.0, 0.2362], ["C", 0.1667, 0.1667, 0.2362], ["C", 0.3333, 0.5, 0.2362], ["C", 0.5, 0.8333, 0.2362], ["C", 0.5, 0.3333, 0.2362], ["C", 0.6667, 0.6667, 0.2362], ["C", 0.8333, 0.0, 0.2362], ["C", 0.6667, 0.1667, 0.2362], ["C", 0.8333, 0.5, 0.2362], ["C", 0.0, 0.8333, 0.2362], ["C", 0.0, 0.3333, 0.2362], ["H", 0.1667, 0.6667, 0.2599], ["H", 0.3333, 0.0, 0.2599], ["H", 0.1667, 0.1667, 0.2599], ["H", 0.3333, 0.5, 0.2599], ["H", 0.5, 0.8333, 0.2599], ["H", 0.5, 0.3333, 0.2599], ["H", 0.6667, 0.6667, 0.2599], ["H", 0.8333, 0.0, 0.2599], ["H", 0.6667, 0.1667, 0.2599], ["H", 0.8333, 0.5, 0.2599], ["H", 0.0, 0.8333, 0.2599], ["H", 0.0, 0.3333, 0.2599], ["O", 0.3866, 0.0644, 0.8795], ["Mg", 0.7421, 0.6701, 0.768], ["O", 0.9711, 0.1657, 0.7463], ["Mg", 0.1638, 0.4797, 0.9407], ["O", 0.1066, 0.8541, 0.7535], ["O", 0.4922, 0.6803, 0.6926], ["O", 0.3341, 0.1276, 0.7597], ["O", 0.7742, 0.8679, 0.7426], ["O", 0.0102, 0.6998, 0.6867], ["O", 0.4966, 0.4969, 0.9618], ["O", 0.6559, 0.8223, 0.6414], ["O", 0.0874, 0.904, 0.8515], ["O", 0.7767, 0.9281, 0.8468], ["O", 0.6583, 0.0242, 0.6964], ["Mg", 0.5648, 0.7369, 0.8321], ["O", 0.9866, 0.4064, 0.9069], ["O", 0.5468, 0.8796, 0.9093], ["Mg", 0.3389, 0.5069, 0.6668], ["O", 0.5061, 0.51, 0.6423], ["Mg", 0.4139, 0.4816, 0.7789], ["O", 0.9206, 0.7289, 0.8038], ["O", 0.023, 0.2187, 0.6915], ["O", 0.5136, 0.8843, 0.8467], ["O", 0.5702, 0.6607, 0.8722], ["O", 0.6816, 0.3407, 0.9649], ["Zr", 0.6256, 0.871, 0.7661], ["Mg", 0.6749, 0.0578, 0.8317], ["O", 0.1182, 0.0334, 0.7084], ["O", 0.0216, 0.0426, 0.7921], ["Zr", 0.1359, 0.0973, 0.7528], ["O", 0.8446, 0.1942, 0.6412], ["O", 0.0586, 0.1224, 0.8503], ["Mg", 0.5228, 0.8643, 0.6671], ["Zr", 0.3834, 0.8759, 0.8811], ["O", 0.7012, 0.0603, 0.7887], ["O", 0.3443, 0.8345, 0.6945], ["Zr", 0.6686, 0.6853, 0.6737], ["O", 0.1387, 0.0162, 0.9175], ["O", 0.3249, 0.5542, 0.909], ["Mg", 0.5062, 0.3372, 0.6673], ["O", 0.6437, 0.8248, 0.9629], ["O", 0.6683, 0.3372, 0.6425], ["O", 0.5207, 0.0143, 0.642], ["O", 0.9869, 0.9771, 0.9651], ["Zr", 0.3411, 0.6838, 0.7266], ["O", 0.3839, 0.3079, 0.8695], ["Zr", 0.0298, 0.6473, 0.7709], ["Mg", 0.3154, 0.9787, 0.9431], ["Mg", 0.0904, 0.7464, 0.8312], ["O", 0.8646, 0.6282, 0.7415], ["O", 0.1624, 0.8352, 0.6396], ["Mg", 0.221, 0.5946, 0.8237], ["O", 0.5431, 0.2361, 0.7108], ["O", 0.346, 0.3391, 0.6911], ["O", 0.5803, 0.4635, 0.7576], ["O", 0.1379, 0.3025, 0.962], ["O", 0.0264, 0.0167, 0.6409], ["O", 0.6424, 0.3503, 0.9096], ["Mg", 0.4745, 0.6585, 0.9418], ["Zr", 0.0013, 0.1232, 0.9347], ["Zr", 0.7094, 0.8672, 0.8887], ["O", 0.1495, 0.8384, 0.9658], ["Zr", 0.935, 0.9089, 0.8248], ["Mg", 0.999, 0.3482, 0.6657], ["O", 0.1384, 0.245, 0.9003], ["Zr", 0.1651, 0.1724, 0.6732], ["Zr", 0.7346, 0.4149, 0.7265], ["O", 0.1591, 0.4398, 0.8565], ["O", 0.008, 0.5141, 0.6414], ["O", 0.3346, 0.6766, 0.6412], ["O", 0.4578, 0.6592, 0.7577], ["O", 0.8409, 0.3705, 0.6941], ["Mg", 0.547, 0.2659, 0.8723], ["Mg", 0.3059, 0.9364, 0.7704], ["O", 0.2311, 0.8093, 0.9131], ["Zr", 0.8149, 0.3509, 0.8098], ["Mg", 0.6492, 0.9963, 0.9447], ["Mg", 0.5155, 0.337, 0.9445], ["O", 0.3142, 0.644, 0.9644], ["O", 0.6862, 0.7745, 0.7978], ["Mg", 0.914, 0.1469, 0.7864], ["O", 0.3871, 0.5535, 0.8217], ["O", 0.8509, 0.8445, 0.6886], ["Mg", 0.6903, 0.1784, 0.6667], ["O", 0.8306, 0.3936, 0.7666], ["O", 0.9988, 0.5323, 0.8159], ["Zr", 0.3597, 0.4836, 0.8709], ["O", 0.6561, 0.2494, 0.8388], ["O", 0.6797, 0.5132, 0.6905], ["O", 0.8372, 0.1452, 0.9621], ["O", 0.2558, 0.3282, 0.7521], ["Mg", 0.0974, 0.356, 0.7282], ["O", 0.8446, 0.0982, 0.9017], ["O", 0.9972, 0.4884, 0.9635], ["Zr", 0.9945, 0.8045, 0.9337], ["Mg", 0.4207, 0.3091, 0.7328], ["Zr", 0.9956, 0.2527, 0.8703], ["Mg", 0.9911, 0.8371, 0.6589], ["Mg", 0.1053, 0.6148, 0.8929], ["O", 0.4446, 0.8934, 0.7484], ["Mg", 0.8375, 0.5125, 0.6645], ["O", 0.9353, 0.629, 0.9079], ["O", 0.8518, 0.8577, 0.9137], ["O", 0.8247, 0.6687, 0.6402], ["Zr", 0.8364, 0.4416, 0.9308], ["Zr", 0.2015, 0.0987, 0.877], ["O", 0.3347, 0.1836, 0.6426], ["Mg", 0.8476, 0.0333, 0.71], ["O", 0.351, 0.1651, 0.9625], ["O", 0.2168, 0.7668, 0.797], ["O", 0.8973, 0.2319, 0.8262], ["O", 0.4895, 0.9984, 0.9636], ["Mg", 0.4933, 0.0297, 0.7149], ["O", 0.8467, 0.6543, 0.963], ["O", 0.1725, 0.3449, 0.6419], ["O", 0.1909, 0.5284, 0.6926], ["Mg", 0.9744, 0.809, 0.7185], ["O", 0.2158, 0.7127, 0.858], ["O", 0.1461, 0.5677, 0.7481], ["Zr", 0.1765, 0.6947, 0.6691]]}, "definitions": "The barrier for holes is the channel's valence edge less the insulator's, and that for electrons is the insulator's conduction edge less the channel's. By our own rule, the glass's valence edge passes over one filled level for every 20 anions, which in oxides usually puts it 0.2 to 0.7 eV under the highest, and with nitrogen can put it further. Its conduction edge passes over up to as many empty levels that are spread over fewer than ten atoms.", "run_times": ["r²SCAN and HSE06 on the channel's crystal (8 atoms): 8 s on 16 vCPUs (Intel Xeon).", "melt, quench and vibrations of the glass with PET-MAD, 6 runs (113 atoms): 1,947 to 2,046 s each on 4 vCPUs (AMD EPYC).", "r²SCAN relaxation of the glass in the DFT code, 6 runs (113 atoms): 136 to 338 s each on 16 vCPUs (AMD EPYC, Intel Xeon).", "levels of the glass in the DFT code, once with HSE06 and twice with dielectric-dependent PBE0, 6 runs (113 atoms): 216 to 600 s each on 16 vCPUs (AMD EPYC, Intel Xeon).", "melt and quench of the insulator on the channel with PET-MAD, 10 runs (288 atoms): 755 to 1,910 s each on 16 vCPUs (AMD EPYC, Intel Xeon).", "r²SCAN relaxation of the stack in the DFT code, 10 runs (384 atoms): 189 to 388 s each on 16 vCPUs (AMD EPYC, Intel Xeon)."]}